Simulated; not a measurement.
{"formula": "Na2In2(HPO4)4·H2O", "space_group": "P-1", "property": "electric field gradients and quadrupole couplings", "method": {"name": "r²SCAN", "program": "dft", "known_error": "In our tests on 74 crystals, 83 quadrupole couplings of various elements lay typically 10% from the measured ones, and within 25% four times in five, though small ones can be far off."}, "notes": ["The gradients are for atoms at rest. Vzz is the tensor's principal value of largest size. A coupling is the size of eQVzz/h, for the isotope's tabulated quadrupole moment Q (Stone, IAEA, INDC(NDS)-0833, 2021). A site's number counts its element's sites in the structure's order.", "Spin–orbit coupling is left out, which can move the gradients at and beside In. In our tests it moved some heavy elements' by next to nothing, and Bi's in Bi₂Se₃ by over half.", "Our tests had no ²H. Where water or a CH₃, NH₃ or NH₄ group turns, a measured coupling is an average, and can be far smaller.", "The remaining notes are on the crystal's structure and ground state.", "The gap in r²SCAN is typically 20 to 30% too narrow, by our tests."], "caution": "Some of these results are doubtful; see the notes after them.", "structure": {"cell": {"a": 9.367, "b": 9.247, "c": 9.4, "alpha": 61.36, "beta": 89.85, "gamma": 80.61}, "sites": [["Na", "2i", 0.1894, 0.4834, 0.2979], ["Na", "2i", 0.2592, 0.9194, 0.1803], ["In", "2i", 0.1294, 0.2644, 0.7836], ["In", "2i", 0.3685, 0.7509, 0.7051], ["H", "2i", 0.0461, 0.1096, 0.2935], ["H", "2i", 0.1267, 0.117, 0.5125], ["H", "2i", 0.2175, 0.5501, -0.0116], ["H", "2i", 0.3854, 0.6149, 0.4009], ["H", "2i", 0.4942, 0.0482, 0.2009], ["H", "2i", 0.4531, 0.5964, 0.2569], ["P", "2i", 0.0828, 0.6929, 0.5432], ["P", "2i", 0.0947, 0.8517, 0.909], ["P", "2i", 0.3631, 0.3426, 0.9939], ["P", "2i", 0.3845, 0.1608, 0.5828], ["O", "2i", 0.0456, 0.0646, 0.2171], ["O", "2i", 0.0446, 0.6898, 0.3884], ["O", "2i", 0.0396, 0.1762, 0.435], ["O", "2i", 0.0521, 0.7364, 0.0766], ["O", "2i", 0.0799, 0.5289, 0.6977], ["O", "2i", 0.1605, 0.992, 0.9086], ["O", "2i", 0.1946, 0.7427, 0.8544], ["O", "2i", 0.2266, 0.7543, 0.5285], ["O", "2i", 0.2563, 0.431, 0.0718], ["O", "2i", 0.2719, 0.2898, 0.6007], ["O", "2i", 0.2892, 0.2212, 0.9669], ["O", "2i", 0.3114, 0.0226, 0.5852], ["O", "2i", 0.364, 0.6382, 0.2909], ["O", "2i", 0.4094, 0.4788, 0.8375], ["O", "2i", 0.4508, 0.259, 0.4246], ["O", "2i", 0.4932, 0.2359, 0.1196], ["O", "2i", 0.4929, 0.9245, 0.2718]], "relaxed_in": "r²SCAN", "starting_structure": "a measured one from the Crystallography Open Database"}, "values": {"sites": {"Na1": {"Vzz_1e21_V_per_m2": -0.63, "asymmetry": 0.18, "isotope": "23Na", "quadrupole_coupling_size_MHz": 1.59, "highest_NQR_line_MHz": 0.8}, "Na2": {"Vzz_1e21_V_per_m2": -1.18, "asymmetry": 0.25, "isotope": "23Na", "quadrupole_coupling_size_MHz": 2.98, "highest_NQR_line_MHz": 1.51}, "In1": {"Vzz_1e21_V_per_m2": 3.1, "asymmetry": 0.24, "Vzz_axis": "towards a neighbouring O", "isotope": "115In", "quadrupole_coupling_size_MHz": 57.9, "highest_NQR_line_MHz": 9.6}, "In2": {"Vzz_1e21_V_per_m2": 3.71, "asymmetry": 0.3, "Vzz_axis": "towards a neighbouring O", "isotope": "115In", "quadrupole_coupling_size_MHz": 69.2, "highest_NQR_line_MHz": 11.4}, "H1": {"Vzz_1e21_V_per_m2": 3.13, "asymmetry": 0.13, "isotope": "2H", "quadrupole_coupling_size_MHz": 0.216, "highest_NQR_line_MHz": 0.17}, "H2": {"Vzz_1e21_V_per_m2": 3.26, "asymmetry": 0.09, "isotope": "2H", "quadrupole_coupling_size_MHz": 0.226, "highest_NQR_line_MHz": 0.174}, "H3": {"Vzz_1e21_V_per_m2": 2.67, "asymmetry": 0.18, "isotope": "2H", "quadrupole_coupling_size_MHz": 0.184, "highest_NQR_line_MHz": 0.147}, "H4": {"Vzz_1e21_V_per_m2": 4.34, "asymmetry": 0.1, "isotope": "2H", "quadrupole_coupling_size_MHz": 0.3, "highest_NQR_line_MHz": 0.232}, "H5": {"Vzz_1e21_V_per_m2": 2.31, "asymmetry": 0.2, "isotope": "2H", "quadrupole_coupling_size_MHz": 0.16, "highest_NQR_line_MHz": 0.128}, "H6": {"Vzz_1e21_V_per_m2": 3.45, "asymmetry": 0.13, "isotope": "2H", "quadrupole_coupling_size_MHz": 0.239, "highest_NQR_line_MHz": 0.187}, "P1": {"Vzz_1e21_V_per_m2": 4.48, "asymmetry": 0.03}, "P2": {"Vzz_1e21_V_per_m2": 3.22, "asymmetry": 0.3}, "P3": {"Vzz_1e21_V_per_m2": 2.37, "asymmetry": 0.46}, "P4": {"Vzz_1e21_V_per_m2": 2.36, "asymmetry": 0.26}, "O1": {"Vzz_1e21_V_per_m2": 12.3, "asymmetry": 0.85, "isotope": "17O", "quadrupole_coupling_size_MHz": 7.64, "highest_NQR_line_MHz": 2.07}, "O2": {"Vzz_1e21_V_per_m2": 9.89, "asymmetry": 0.38, "isotope": "17O", "quadrupole_coupling_size_MHz": 6.12, "highest_NQR_line_MHz": 1.79}, "O3": {"Vzz_1e21_V_per_m2": 12.9, "asymmetry": 0.88, "isotope": "17O", "quadrupole_coupling_size_MHz": 8.0, "highest_NQR_line_MHz": 2.16}, "O4": {"Vzz_1e21_V_per_m2": 9.51, "asymmetry": 0.43, "isotope": "17O", "quadrupole_coupling_size_MHz": 5.89, "highest_NQR_line_MHz": 1.71}, "O5": {"Vzz_1e21_V_per_m2": 9.85, "asymmetry": 0.18, "isotope": "17O", "quadrupole_coupling_size_MHz": 6.1, "highest_NQR_line_MHz": 1.82}, "O6": {"Vzz_1e21_V_per_m2": 9.83, "asymmetry": 0.26, "isotope": "17O", "quadrupole_coupling_size_MHz": 6.09, "highest_NQR_line_MHz": 1.8}, "O7": {"Vzz_1e21_V_per_m2": 9.73, "asymmetry": 0.37, "isotope": "17O", "quadrupole_coupling_size_MHz": 6.02, "highest_NQR_line_MHz": 1.76}, "O8": {"Vzz_1e21_V_per_m2": 9.57, "asymmetry": 0.34, "isotope": "17O", "quadrupole_coupling_size_MHz": 5.92, "highest_NQR_line_MHz": 1.74}, "O9": {"Vzz_1e21_V_per_m2": 11.3, "asymmetry": 0.94, "isotope": "17O", "quadrupole_coupling_size_MHz": 7.01, "highest_NQR_line_MHz": 1.87}, "O10": {"Vzz_1e21_V_per_m2": 9.24, "asymmetry": 0.36, "isotope": "17O", "quadrupole_coupling_size_MHz": 5.72, "highest_NQR_line_MHz": 1.68}, "O11": {"Vzz_1e21_V_per_m2": 9.68, "asymmetry": 0.42, "isotope": "17O", "quadrupole_coupling_size_MHz": 5.99, "highest_NQR_line_MHz": 1.74}, "O12": {"Vzz_1e21_V_per_m2": 9.21, "asymmetry": 0.55, "isotope": "17O", "quadrupole_coupling_size_MHz": 5.7, "highest_NQR_line_MHz": 1.63}, "O13": {"Vzz_1e21_V_per_m2": -15.1, "asymmetry": 0.83, "isotope": "17O", "quadrupole_coupling_size_MHz": 9.33, "highest_NQR_line_MHz": 2.54}, "O14": {"Vzz_1e21_V_per_m2": 9.8, "asymmetry": 0.44, "isotope": "17O", "quadrupole_coupling_size_MHz": 6.07, "highest_NQR_line_MHz": 1.76}, "O15": {"Vzz_1e21_V_per_m2": 10.2, "asymmetry": 0.19, "isotope": "17O", "quadrupole_coupling_size_MHz": 6.3, "highest_NQR_line_MHz": 1.88}, "O16": {"Vzz_1e21_V_per_m2": 9.79, "asymmetry": 0.42, "isotope": "17O", "quadrupole_coupling_size_MHz": 6.06, "highest_NQR_line_MHz": 1.76}, "O17": {"Vzz_1e21_V_per_m2": 11.2, "asymmetry": 0.81, "isotope": "17O", "quadrupole_coupling_size_MHz": 6.94, "highest_NQR_line_MHz": 1.9}}}, "ground_state": {"method": "r²SCAN", "program": "dft", "energy_above_hull_meV_per_atom": 0, "magnetic_order": "none"}, "notes_on_the_results": {"notes": ["By Löwdin's projections, In1's p orbital along the axis of Vzz holds 0.37 electrons, and the two across it 0.38 each on average; In2's p orbital along the axis of Vzz holds 0.36 electrons, and the two across it 0.37 each on average. These counts move charge from anions to cations, so they compare only between sites with like neighbours, and to about 0.03 electron. In our tests an imbalance of under 0.2 electron followed the gradient poorly.", "Where the asymmetry is near 1, Vzz's sign and axis say little."]}, "run_times": {"this_property": ["r²SCAN single point with electric field gradients (62 atoms, 60 k-points): 31 s on 16 vCPUs (AMD EPYC).", "r²SCAN single point (62 atoms, 60 k-points): 55 s on 16 vCPUs (AMD EPYC).", "Together these used 23 vCPU-minutes."]}}